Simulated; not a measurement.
{"formula": "Ti4MnSb2", "space_group": "I4/mcm", "property": "magnetic moments under pressure", "method": {"name": "r²SCAN, from cells of slightly less and more volume with the shape and atoms relaxed, at 0 K", "program": "dft", "known_error": "In our tests of r²SCAN on three strongly magnetic metals, the net moment's fall with pressure was within 12% of the measured one in two of them, but three times too small in YFe₂, and in 29 crystals whose d ln m/d ln V was 1 or more, another meta-GGA found no magnetic order in half, and typically differed by a factor of two in the rest."}, "notes": ["The values leave out spin–orbit coupling.", "The remaining notes are on the crystal's structure and ground state.", "r²SCAN can give a metal moments that are too large, or that the real one lacks, and can choose the wrong order."], "values": {"log_moment_slope_with_log_volume": 1.9, "hydrostatic_bulk_modulus_GPa": 84.2}, "structure": {"cell": {"a": 10.359, "c": 4.985}, "sites": [["Ti", "16k", 0.0826, 0.2022, 0], ["Mn", "4a", 0, 0, 0.25], ["Sb", "8h", 0.1448, 0.6448, 0]], "relaxed_in": "r²SCAN", "starting_structure": "a calculated one, made by putting other elements into a structure from the Materials Project or the Crystallography Open Database and relaxing it with the learned potential PET-OMat"}, "ground_state": {"method": "r²SCAN", "program": "dft", "energy_above_hull_meV_per_atom": 24, "magnetic_order": "ferrimagnetic"}, "notes_on_the_results": {"notes": ["With 2% less and more volume (steps of 0.02 in ln V), and the shape and atoms relaxed, in the same magnetic order, the pressure changes by +1.74 and −1.62 GPa, which is a bulk modulus of 84.2 GPa. Each 1% of volume changes a by 0.36% and c by 0.28%.", "The integral of the spin density's size, which is 0.89 μB per atom, changes by −4.00% when squeezed and by +3.59% when stretched, so d ln m/d ln V is 1.90. The net moment changes by −0.053 and +0.034 μB per formula unit."]}, "run_times": {"this_property": ["r²SCAN relaxation in a fixed cell, 5 runs (14 atoms, 320 k-points, spin-polarised): from 17 s (1 step) to 81 s (4 steps) on 16 vCPUs, summing to 3.7 min."]}}